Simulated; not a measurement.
{"subject": "Diffusion of one Au adatom on Cu(111) under 1.5% of biaxial tension", "series": ["Adatoms on Cu(111) under 1.5% of biaxial tension, in which the adatom changes", "Au adatoms on Cu(111), under strain, in which the biaxial strain changes"], "substrate": "The cell has Cu₆₄ and one adatom, in 10.22 × 10.22 Å at 60°, and is 21.7 Å high. It was cut from the fcc crystal (a = 3.561 Å in r²SCAN+rVV10), with close-packed rows along x, and its lowest 32 atoms are held. The clean slab was relaxed in each semilocal method, also from one random shake, which found nothing lower by over 0.02 eV. No other reconstruction was tried, whatever the real face does.", "method": {"r²SCAN+rVV10": "Plane-wave PAW in the DFT code, with a cutoff of 450 eV (the middle of a smooth one), 3 × 3 k-points centred on Γ, Gaussian smearing of 0.15 eV extrapolated to zero, and a dipole correction. Sites and saddles were run without spin, unless a test of each found a lower magnetic state. Each site and saddle is converged to 0.03 eV/Å on DFT's own forces, and each saddle's DFT curvature along its path is negative or nearly zero, unless a doubt says otherwise. Forces had an SCF tolerance of 1e-6 eV an atom, which is looser than the default. Each energy had the default, and the program's search for lower electronic states.", "PBEsol": "Converged in the same way at its own lattice constant (+0.1%), with a cutoff of 420 eV. Its points began at r²SCAN+rVV10's, and it had no search of its own for other sites or paths.", "RPBE": "Converged in the same way at its own lattice constant (+3.2%), with a cutoff of 420 eV. Its points began at r²SCAN+rVV10's, and it had no search of its own for other sites or paths.", "search": "The learned potential PET-MAD-S v1.6.0, corrected to this case's 9 r²SCAN+rVV10 points, proposed the structures. From 6 unlike places it found 2 sites and traced 1 path between sites, and 4 exchanges with one surface atom, of which DFT followed the lowest if it came within about 0.6 eV of the hops. Every energy here is DFT's, but which sites a saddle joins, and the stability of each point in other directions, rest on that corrected potential. An exchange that DFT didn't follow can still end far below the adatom's lowest site.", "left_out": "The energies have no zero-point or thermal part, and no spin–orbit coupling. The cell is neutral, and the surface has no defects but those named."}, "known_errors": ["No measurement on a strained, capped, alloyed or partly covered metal was compared. Against 87 measured barriers on flat faces, mostly of metals, r²SCAN+rVV10's median error is 26% (0.08 eV), more often too high than too low, which misses our mark of 20%. Between cases that share an adatom or a substrate and differ by over 0.1 eV, it has the right order in 169 of 186 pairs, with a mean error of 47% of the mean difference. The measurements have errors too, and those of different laboratories sometimes differ severalfold. On the 67 that all three have, the median errors are 25% in r²SCAN+rVV10, 26% in PBEsol and 19% in RPBE.", "Against 26 measured adsorption energies of metal atoms, nearly all on metals, r²SCAN+rVV10's median error is 26% (0.53 eV; always guessing the measured median gives 15%), and it binds too strongly in 21. That misses our mark of 10%.", "A harder search from other starts, begun on another potential, was made for 24 random cases of this sort. It changed none of 31 barriers by over 0.03 eV, and 2 more had a value in only one of the searches. Rearranged structures are only met by chance, and it met one over 0.1 eV below the usual search's lowest in 1 of those cases. In one its lowest site was 1.6 eV (20%) higher.", "In 15 random cases on flat metals, two more layers with a finer k-mesh and more vacuum changed barriers by a mean of 0.01 eV (2% of their mean size) and at most 0.03 eV, and adsorption energies by a mean of 0.04 eV (1% or less of their mean size) and at most 0.14 eV. In 1 case the larger cell gave no barrier. In one more the two cells' lowest sites were unlike structures, 2.8 eV apart.", "In 11 random cases on flat metals, a wider cell changed barriers by a mean of 0.01 eV (3% of their mean size) and at most 0.07 eV, and adsorption energies by a mean of 0.04 eV (1% of their mean size) and at most 0.11 eV. In one more the two cells' lowest sites were unlike structures, 1.1 eV apart."], "meanings": "An adsorption energy is from the clean slab and the free atom, and is negative where the atom binds. A barrier for hopping is the highest saddle on the lowest route that was found from the adatom's lowest site to a copy of it, less that site's energy. A structure counts as rearranged, and not as a site, if an atom of the slab has left its place, or if the adatom lies over 2 Å below where it would touch the slab from above (by covalent radii).", "energies_eV": {"barrier for hopping, in the easiest direction": {"r²SCAN+rVV10": 0.07, "PBEsol": 0.07, "RPBE": 0.067}, "adsorption energy": {"r²SCAN+rVV10": -3.497, "PBEsol": -3.366, "RPBE": -2.471}}, "agreement_between_methods": ["The barrier for hopping spans 0.003 eV among these 3 methods, or 4% of their mean size.", "The adsorption energy spans 1.026 eV among these 3 methods, or 33% of their mean size.", "They agree on the sign of each energy that more than one of them gives."], "rates_per_second": {"about": "At 25, 100, 250 and 400 °C, for crossing one copy of that saddle from the site that its barrier counts from, by transition-state theory with no tunnelling or recrossing. Every method takes r²SCAN+rVV10's prefactors, which treat the adatom alone, on a held slab, as a quantum harmonic oscillator. The prefactors haven't been checked against measurements, and an error of 0.1 eV in a barrier changes a rate 49-fold at 25 °C and 5.6-fold at 400 °C.", "hopping, in the easiest direction": {"prefactor": "1.2e12, 1.2e12, 1.2e12, 1.2e12 (from vibrations of 1.6, 1.6 and 3.5 THz at the site, and 2.1 and 3.6 THz across the saddle)", "note": "The barrier is under 3 kT from 25 °C in r²SCAN+rVV10, PBEsol and RPBE. The motion is then no longer by separate hops, and the rate is only a scale.", "r²SCAN+rVV10": "7.9e10, 1.4e11, 2.6e11, 3.6e11", "PBEsol": "7.9e10, 1.4e11, 2.6e11, 3.6e11", "RPBE": "8.9e10, 1.5e11, 2.7e11, 3.8e11", "fastest_over_slowest": "1.1, 1.1, 1.1, 1.1"}}, "routes_in_r²SCAN+rVV10": {"barrier for hopping, in the easiest direction": "Routes of this height span the whole plane. On the corrected potential one of them has 2 moves, of 1.5 and 1.5 Å, and advances by (-1.3, -2.2) Å."}, "sites_and_saddles_in_r²SCAN+rVV10": {"lowest site": {"place": "an fcc hollow (above no atom of the second layer)", "nearest_neighbours_A": "3 Cu at 2.50", "height_over_the_clean_slab's_outermost_atom_A": 1.97, "most_displaced_atom_of_the_slab": "Cu, by 0.06 Å", "adatom's_Bader_charge_e": -0.34, "adatom's_Hirshfeld_moment_muB": 0.0, "change_in_the_work_function_eV": -0.12, "atoms_around_the_adatom_A": "Au 0.00 0.00 0.00; Cu -1.33 -0.76 -1.97; Cu 1.33 -0.76 -1.97; Cu 0.00 1.54 -1.97; Cu 0.00 -2.95 -1.96; Cu -2.56 1.48 -1.96; Cu 2.56 1.48 -1.96"}, "saddle of the hop": {"energy_over_the_lowest_site_eV": 0.07, "place": "a bridge", "nearest_neighbours_A": "2 Cu at 2.44, 1 Cu at 2.83, 1 Cu at 2.88", "height_over_the_clean_slab's_outermost_atom_A": 1.96, "most_displaced_atom_of_the_slab": "Cu, by 0.12 Å", "adatom's_Bader_charge_e": -0.34, "adatom's_Hirshfeld_moment_muB": 0.0, "change_in_the_work_function_eV": -0.12, "adatom's_rough_share_of_the_motion_along_the_path": 0.96, "atoms_around_the_adatom_A": "Au 0.00 0.00 0.00; Cu 1.39 0.03 -2.01; Cu -1.39 0.03 -2.01; Cu 0.00 -2.13 -1.87; Cu 0.00 2.19 -1.88; Cu 2.58 -2.20 -1.96; Cu -2.58 -2.20 -1.96; Cu 2.57 2.26 -1.96; Cu -2.57 2.26 -1.96; Cu 0.00 -0.70 -3.97"}, "other site 1": {"energy_over_the_lowest_site_eV": 0.02, "place": "an hcp hollow (above an atom of the second layer)", "nearest_neighbours_A": "3 Cu at 2.50", "height_over_the_clean_slab's_outermost_atom_A": 1.99, "most_displaced_atom_of_the_slab": "Cu, by 0.05 Å", "adatom's_Bader_charge_e": -0.34, "adatom's_Hirshfeld_moment_muB": 0.0, "change_in_the_work_function_eV": -0.12, "atoms_around_the_adatom_A": "Au 0.00 0.00 0.00; Cu 1.32 0.76 -1.98; Cu 0.00 -1.53 -1.98; Cu -1.32 0.76 -1.98; Cu 2.56 -1.48 -1.98; Cu 0.00 2.96 -1.98; Cu -2.56 -1.48 -1.98; Cu 0.00 0.00 -4.00"}}, "clean_surface": {"work_function_eV": {"r²SCAN+rVV10": 4.88, "PBEsol": 4.89, "RPBE": 4.53}, "top_layer's_d_band_centre_from_the_Fermi_level_eV": {"r²SCAN+rVV10": {"Cu": -2.57}}}, "free_atom": {"moment_muB": {"r²SCAN+rVV10": 1.0, "PBEsol": 1.0, "RPBE": 1.0}}, "run_times": ["r²SCAN+rVV10 relaxation of a bulk metal in the DFT code (1 atoms): 8 s on 8 vCPUs (AMD EPYC).", "r²SCAN+rVV10 relaxation of a clean slab (64 atoms): 277 s on 16 vCPUs (AMD EPYC).", "search for sites and paths on the learned potential PET-MAD-S v1.6.0 (65 atoms): 274 s on 8 vCPUs (AMD EPYC).", "r²SCAN+rVV10 single points that steer the search in the DFT code, 2 runs (65 atoms): 63 to 338 s each on 16 vCPUs (Intel Xeon).", "search for sites and paths on the learned potential PET-MAD-S v1.6.0, corrected to the DFT points so far, 2 runs (65 atoms): 178 to 355 s each on 8 vCPUs (AMD EPYC).", "r²SCAN+rVV10 points that settle a minimum, and its search for lower states, in the DFT code, 2 runs (65 atoms): 343 to 348 s each on 16 vCPUs (Intel Xeon).", "r²SCAN+rVV10 points that settle a saddle, and its search for lower states, in the DFT code (65 atoms): 1,040 s on 16 vCPUs (Intel Xeon).", "r²SCAN+rVV10 single point of a clean slab, with the search for lower states, in the DFT code (64 atoms): 398 s on 16 vCPUs (AMD EPYC).", "r²SCAN+rVV10 states of a free atom in the DFT code (1 atoms): 21 s on 8 vCPUs (AMD EPYC).", "r²SCAN+rVV10 single points for the adatom's vibrations in the DFT code, 2 runs (65 atoms): 354 to 357 s each on 16 vCPUs (AMD EPYC).", "PBEsol relaxation of a bulk metal in the DFT code (1 atoms): 7 s on 8 vCPUs (AMD EPYC).", "PBEsol relaxation of a clean slab, 2 runs (64 atoms): 25 to 278 s each on 16 vCPUs (AMD EPYC).", "PBEsol single point of a clean slab, with the search for lower states, in the DFT code (64 atoms): 299 s on 16 vCPUs (AMD EPYC).", "PBEsol states of a free atom in the DFT code (1 atoms): 10 s on 8 vCPUs (AMD EPYC).", "PBEsol points that settle a minimum, and its search for lower states, in the DFT code, 2 runs (65 atoms): 152 to 158 s each on 16 vCPUs (AMD EPYC).", "PBEsol points that settle a saddle, and its search for lower states, in the DFT code (65 atoms): 638 s on 16 vCPUs (Intel Xeon).", "RPBE relaxation of a bulk metal in the DFT code (1 atoms): 6 s on 8 vCPUs (AMD EPYC).", "RPBE relaxation of a clean slab, 2 runs (64 atoms): 23 to 258 s each on 16 vCPUs (AMD EPYC).", "RPBE single point of a clean slab, with the search for lower states, in the DFT code (64 atoms): 257 s on 16 vCPUs (AMD EPYC).", "RPBE states of a free atom in the DFT code (1 atoms): 9 s on 8 vCPUs (AMD EPYC).", "RPBE points that settle a minimum, and its search for lower states, in the DFT code, 2 runs (65 atoms): 260 to 261 s each on 16 vCPUs (AMD EPYC).", "RPBE points that settle a saddle, and its search for lower states, in the DFT code (65 atoms): 295 s on 16 vCPUs (AMD EPYC)."]}